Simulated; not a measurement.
{"formula": "Sc6PdP2S3", "space_group": "C2/m", "property": "orbital make-up of the electronic states", "method": {"name": "r²SCAN, with Löwdin's projections of the states", "program": "our DFT code", "known_error": "In our tests on 61 crystals, our DFT code and VASP agreed within 0.05 eV on a centre and 1 point on a share nine times in ten, but another choice of orbitals often changes a share by 10 to 60% of itself, and typically moves a centre by 0.1 eV, or by 0.3 for an early metal's d and 0.7 for a metal's p."}, "notes": ["Our DFT code projects the states on free atoms' orbitals, made orthogonal by Löwdin's method, and our own script averages over energy, so counts and shares are approximate.", "A shell's centre is the mean energy of the middle 80% of its filled states, over all its element's atoms, and its marks are the means around their 10% and 90% points. Its count includes its share of the bonds, so a formally empty shell has one too.", "Energies are from the Fermi level, and states are counted down to −12 eV, or −17 for Sc 3d, P 3p and S 3p. A shell may have gaps between its marks, so its centre is a mean and needn't be a level. Weight in a distant band can pull a mark far out, and the centre too.", "Densities of states are of both spins, and are converged to about 5%, except beside narrow peaks and in dips. Those at the Fermi level are averaged over about 0.1 eV, so beside a steep edge they take in its tail.", "The rest of the states lies in shells that aren't named, such as most elements' outer s, or in no orbital, as between the atoms. Most metals' empty p shells aren't projected on, so their neighbours' counts and shares take in part of that weight.", "The d shell of Sc is wide enough to take in part of the neighbours' states, so its weight in the filled states and at the Fermi level can be too high."], "structure": {"cell": {"a": 16.334, "b": 3.709, "c": 7.538, "beta": 104.04}, "sites": [["Sc", "4i", 0.1702, 0, 0.5773], ["Sc", "4i", 0.1705, 0, 0.0902], ["Sc", "4i", 0.4996, 0, 0.7431], ["Pd", "2a", 0, 0, 0], ["P", "4i", 0.3347, 0, 0.6691], ["S", "2c", 0, 0, 0.5], ["S", "4i", 0.333, 0, 0.1681]], "relaxed_in": "r²SCAN", "starting_structure": "a calculated one from the Alexandria database"}, "values": {"filled_shells": {"Sc 3d": {"electrons_per_atom": 1.9, "centre_eV": -3.12, "lower_mark_eV": null, "upper_mark_eV": -0.3}, "Pd 4d": {"electrons_per_atom": 9.3, "centre_eV": -3.63, "lower_mark_eV": -4.3, "upper_mark_eV": -2.8}, "P 3p": {"electrons_per_atom": 4.1, "centre_eV": -3.42, "lower_mark_eV": -5.2, "upper_mark_eV": -2.3}, "S 3p": {"electrons_per_atom": 4.8, "centre_eV": -5.2, "lower_mark_eV": -6.4, "upper_mark_eV": -3.7}}, "states_at_the_fermi_level_per_eV_per_atom": 0.44, "mean_states_per_eV_per_atom_in_ranges_from_the_fermi_level": {"−1.5 to 0 eV": 0.22, "−0.3 to 0 eV": 0.41, "0 to 0.3 eV": 0.48, "0 to 1.5 eV": 0.65}, "shares_at_the_fermi_level_percent": {"Sc 3d": 80, "S 3p": 3, "P 3p": 2, "Pd 4d": 2, "the rest": 13}, "states_at_the_fermi_level_per_eV_per_atom_of_its_element": {"Sc 3d": 0.71, "Pd 4d": 0.098, "P 3p": 0.053, "S 3p": 0.046}}, "ground_state": {"method": "r²SCAN", "program": "our DFT code", "energy_above_hull_meV_per_atom": 75, "magnetic_order": "none"}, "notes_on_the_results": {"notes": ["Part of Sc 3d lies far down, among the s bands, which pull its lower mark down to −8.1 eV, so that isn't given as a value.", "Within 1.5 eV of the Fermi level the density of states, per eV and atom and averaged over about 0.1 eV, is highest (1.06) at the upper end of that range. Unaveraged, it is under 0.002, as in a gap or a very light band, from about −1.72 to −1.12 eV."]}, "run_times": {"this_property": ["Our DFT code, r²SCAN single point with density of states (12 atoms, 500 k-points, 2,916-point k-mesh for the density of states): 70 s on 16 vCPUs (AMD EPYC)."]}}